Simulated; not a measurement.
{"formula": "TbErAg2S4", "space_group": "Cmm2", "property": "refractive index and optical absorption", "method": {"name": "r²SCAN by independent particles, moved to HSE06's gap, without excitons, local fields, phonons or spin–orbit coupling", "program": "our DFT code", "known_error": "We have no test with 4f electrons held in the core, and in our tests on 54 other crystals with direct gaps over 1.2 eV, it missed the refractive index measured below the gap by 3% on average."}, "notes": ["The 4f electrons of Tb and Er are held in the core, so every transition from or to them is missing, and the real crystal can absorb light below these onsets.", "The onsets share the error of HSE06's gap. In our tests on 80 compounds of Cu or Ag, HSE06 missed the measured gap by 0.35 eV on average, and was usually too narrow.", "The remaining notes are on the crystal's structure and ground state.", "Tb and Er are calculated as trivalent, with their 4f electrons held in the core, so those moments and levels are left out. Their PAW files are pslibrary's, regenerated with an added f projector that was set by agreement with VASP.", "r²SCAN puts Cu's and Ag's filled d levels too high, so such a compound's gap is typically 0.6 to 1.1 eV too narrow, and can close."], "structure": {"cell": {"a": 9.223, "b": 9.229, "c": 4.075}, "sites": [["Ag", "4c", 0.25, 0.25, 0], ["Tb", "2a", 0, 0, 0.2271], ["Er", "2b", 0, 0.5, 0.77], ["S", "4d", 0.2029, 0, 0.73], ["S", "4e", 0, 0.3019, 0.2662]], "relaxed_in": "r²SCAN", "starting_structure": "a calculated one from the Open Quantum Materials Database"}, "values": {"refractive_index_at_long_wavelengths": 2.58, "electronic_permittivity": 6.67, "refractive_index_at_589_nm": 2.78, "refractive_index_at_589_nm_by_polarisation": {"along a": 2.81, "along b": 2.81, "along c": 2.73}, "birefringence_at_long_wavelengths": 0.083, "birefringence_at_589_nm": 0.082, "abbe_number": null, "onset_of_direct_absorption_at_1_per_μm_eV": 2.77, "onset_above_band_gap_eV": 0.55, "onset_of_direct_absorption_at_10_per_μm_eV": 3.33, "direct_absorption_at_589_nm_per_μm": 0, "efficiency_of_an_ideal_solar_cell_0.5_μm_thick_by_direct_absorption_percent": 5.7}, "ground_state": {"method": "r²SCAN", "program": "our DFT code", "energy_above_hull_meV_per_atom": 2, "magnetic_order_without_4f_moments": "none"}, "notes_on_the_results": {"notes": ["Every transition is moved up by 0.59 eV, which makes the least direct gap 2.22 eV, as in HSE06. That is also its band gap.", "The transition across r²SCAN's least direct gap, at Γ, is forbidden or nearly so: its Kane energy 2|p|²/m is under 0.01 eV. The first transition at that point whose mean Kane energy is 1 eV or more lies 0.55 eV higher.", "Direct absorption that is under 1 per μm, but can still matter in a thick piece, begins at the least direct gap of 2.22 eV.", "Some polarisation reaches 1 per μm at 2.74 eV, and at 3.09 eV all of them do, a spread of 0.35 eV. By axis, it is first reached at 3.08 eV along a, 3.09 eV along b and 2.74 eV along c.", "Up to 9 eV, the mean ε₂, smoothed by 0.1 eV, has peaks of 6.3 at 3.7 eV, 9.5 at 4.5 eV and 6.9 at 8.0 eV.", "The mean index rises by 0.1932 from 656 to 486 nm, for an Abbe number of 9.2, which doesn't count, since the crystal absorbs at or near those wavelengths.", "Sunlight (AM1.5G) offers 10.3 mA/cm² above the band gap of 2.22 eV, of which a film 500 nm thick on a mirror, with no reflection at its front, absorbs 3.3. With only the radiative loss of a perfect absorber with that gap, a film's efficiency would be 5.7%."]}, "run_times": {"this_property": ["Our DFT code, HSE06 single point with band energies (8 atoms, 54 k-points, bands at 5 k-points): 94 s on 16 vCPUs (Intel Xeon).", "Our DFT code, r²SCAN single point with independent-particle optics (8 atoms, 90 k-points, 45-point k-mesh for the optics, 86 bands, k·p interpolation between the k-points): 40 s on 4 vCPUs (Intel Xeon).", "Our DFT code, r²SCAN single point with independent-particle optics (8 atoms, 90 k-points, 1 k-point for the optics, 24 empty bands): 13 s on 4 vCPUs (Intel Xeon).", "Together these used 29 vCPU-minutes."]}}